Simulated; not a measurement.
{"formula": "Na2PtO3", "space_group": "Fddd", "property": "electric field gradients and quadrupole couplings", "method": {"name": "r²SCAN", "program": "dft", "known_error": "In our tests on 74 crystals, 83 quadrupole couplings of various elements lay typically 10% from the measured ones, and within 25% four times in five, though small ones can be far off."}, "notes": ["The gradients are for atoms at rest. Vzz is the tensor's principal value of largest size. A coupling is the size of eQVzz/h, for the isotope's tabulated quadrupole moment Q (Stone, IAEA, INDC(NDS)-0833, 2021). A site's number counts its element's sites in the structure's order.", "Spin–orbit coupling is left out, which can move the gradients at and beside Pt. In our tests it moved some heavy elements' by next to nothing, and Bi's in Bi₂Se₃ by over half.", "The remaining notes are on the crystal's structure and ground state.", "In our tests on compounds of Rh, Ir, Pd, Pt or Au with oxygen or a halogen, the gap in r²SCAN was typically 30 to 50% narrower than HSE06's, which may itself be too wide."], "structure": {"origin_choice": 2, "cell": {"a": 6.37, "b": 8.932, "c": 18.749}, "sites": [["Na", "16g", 0.125, 0.125, 0.0455], ["Na", "16g", 0.125, 0.125, 0.3692], ["Pt", "16g", 0.125, 0.125, 0.5414], ["O", "16e", 0.4154, 0.125, 0.125], ["O", "32h", 0.1018, 0.355, 0.7144]], "relaxed_in": "r²SCAN", "starting_structure": "a measured one from the Crystallography Open Database"}, "values": {"sites": {"Na1": {"Vzz_1e21_V_per_m2": -0.95, "asymmetry": 0.61, "Vzz_axis": "at 41° to its shortest bond (to O)", "isotope": "23Na", "quadrupole_coupling_size_MHz": 2.4, "highest_NQR_line_MHz": 1.27}, "Na2": {"Vzz_1e21_V_per_m2": -1.22, "asymmetry": 0.54, "Vzz_axis": "at 16° to its shortest bond (to O)", "isotope": "23Na", "quadrupole_coupling_size_MHz": 3.06, "highest_NQR_line_MHz": 1.6}, "Pt": {"Vzz_1e21_V_per_m2": null}, "O1": {"Vzz_1e21_V_per_m2": -14.4, "asymmetry": 0.47, "isotope": "17O", "quadrupole_coupling_size_MHz": 8.9, "highest_NQR_line_MHz": 2.57}, "O2": {"Vzz_1e21_V_per_m2": -14.3, "asymmetry": 0.53, "isotope": "17O", "quadrupole_coupling_size_MHz": 8.86, "highest_NQR_line_MHz": 2.53}}}, "ground_state": {"method": "r²SCAN", "program": "dft", "energy_above_hull_meV_per_atom": 0, "magnetic_order": "none"}, "notes_on_the_results": {"notes": ["In 10²¹ V/m², Vzz comes out as +2.07 (asymmetry 0.58) at Pt. That isn't given as a value, since it's what is left of large parts that cancel, on which our codes have disagreed."]}, "run_times": {"this_property": ["r²SCAN single point with electric field gradients (24 atoms, 144 k-points): 31 s on 4 vCPUs (AMD EPYC)."]}}